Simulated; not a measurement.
{"formula": "Y2Si2O7", "space_group": "P2_1/m", "property": "surface energy and band edges", "of": {"face": "(0 1 0)", "terminations": ["half a plane of Y, with 2 O at 0.65 Å beneath it as cut", "half a plane of Y, with 2 O at 0.65 Å beneath it as cut"]}, "method": {"name": "r²SCAN on a slab, with HSE06 for the band edges that are marked so", "program": "dft", "known_error": "In our tests on ten faces, ionisation energies were on average 0.4 eV off in HSE06 and 0.8 in r²SCAN, and up to 1.1 and 1.7 too low (MgO), and seven faces' affinities 0.3 and 0.4 eV off on average, and up to 0.9 and 1.2; the surface energy is untested."}, "notes": ["The band edges are the crystal's own, and leave out the face's states in the gap, which either side may hold.", "The cut leaves half of one plane on each side, and a face that ends in a whole plane can have very different values.", "The cut breaks 19.6 Y–O (2.24 to 2.58 Å) bonds per nm², for the two new faces together.", "The slab's two sides end in the same planes, but their atoms may lie differently, so its energy and stress are their means, and any pair of numbers has one for each.", "The slab is bare and stoichiometric. A learned potential (PET-OMat) chose its cut and starting positions, from which r²SCAN relaxed it, with its middle held. A reconstruction may have been missed.", "The remaining notes are on the crystal's structure and ground state.", "The gap in r²SCAN is typically 20 to 30% too narrow, by our tests."], "caution": "Some of these results are doubtful; see the notes after them.", "values": {"mean_surface_energy_J_per_m2": 1.52, "ionisation_energy_eV": [4.79, 5.29], "electron_affinity_eV": [-0.48, 0.02], "ionisation_energy_hse06_eV": [5.55, 6.08], "electron_affinity_hse06_eV": [-0.85, -0.31], "filled_surface_states_above_valence_top_eV": 0.38, "empty_surface_states_below_conduction_bottom_eV": 1.41, "mean_tensile_surface_stress_averaged_over_directions_N_per_m": -0.2, "outer_atoms_move_out_from_slab_middle_A": [{"Y": -0.36}, {"Y": {"least": -0.56, "greatest": -0.27}}]}, "structure": {"cell": {"a": 5.061, "b": 8.052, "c": 7.369, "beta": 106.94}, "sites": [["Y", "2a", 0, 0, 0], ["Y", "2d", 0.5, 0, 0.5], ["Si", "2e", 0.0246, 0.25, 0.6057], ["Si", "2e", 0.6011, 0.25, 0.1829], ["O", "2e", 0.3154, 0.25, 0.5568], ["O", "2e", 0.758, 0.25, 0.414], ["O", "2e", 0.819, 0.25, 0.0611], ["O", "4f", 0.0361, 0.58, 0.2982], ["O", "4f", 0.4223, 0.0822, 0.1703]], "relaxed_in": "r²SCAN", "starting_structure": "a calculated one from the Materials Project", "slab": {"atoms": 132, "thickness_A": 24.2, "surface_cell": {"a": 7.37, "b": 10.12, "gamma": 73.1}}}, "ground_state": {"method": "r²SCAN", "program": "dft", "energy_above_hull_meV_per_atom": 33, "magnetic_order": "none"}, "notes_on_the_results": {"notes": ["Relaxing doubles the face's cell.", "It moves O atoms by up to 1.1 Å, so the values are of a face that has rearranged, and may no longer end as it was cut.", "The lowest of the face's empty states lies only 0.93 eV under the lower of the two vacuum levels. If it's on that side, it may reach well outside the face.", "Another cut of this face gives 1.51 J/m².", "The remaining notes are on the crystal's structure and ground state.", "The crystal lies 33 meV per atom above another structure of this formula, a measured one (COD 2013549) in space group C2/m."]}, "run_times": {"this_property": ["The learned potential PET-OMat, first guess at the structure, which DFT may not use (22 atoms): 8 s on 4 vCPUs (Intel Xeon).", "The learned potential PET-OMat, screening and relaxations of candidate slabs, 4 runs: from 3.4 min (at most 200 atoms, 1 face) to 14 min (at most 128 atoms, 14 faces) on 16 vCPUs, summing to 25 min.", "r²SCAN relaxation in a fixed cell, 8 runs (cell with vacuum): from 43 s (88 atoms, 4 k-points, 7 steps) to 91 s (132 atoms, 6 k-points, 7 steps) on 16 vCPUs (AMD EPYC), summing to 8.6 min.", "r²SCAN single point, 17 runs: from 12 s (44 atoms, 24 k-points) to 80 s (66 atoms, 77 k-points, cell with vacuum) on 16 vCPUs (AMD EPYC), summing to 10 min.", "r²SCAN single point, 4 runs: from 14 s (22 atoms, 48 k-points) to 19 s (44 atoms, 18 k-points) on 4 vCPUs (AMD EPYC), summing to 64 s.", "r²SCAN single point with band energies, 4 runs (132 atoms, 6 k-points, cell with vacuum): from 92 s (bands at 14 k-points) to 2.4 min (bands at 17 k-points) on 16 vCPUs (AMD EPYC), summing to 7.7 min.", "r²SCAN single point with band energies, 2 runs (22 atoms, bands at 1 k-point): 10 s (24 k-points) and 10 s (36 k-points) on 4 vCPUs (AMD EPYC).", "HSE06 single point with band energies (22 atoms, 24 k-points, bands at 2 k-points): 19 s on 16 vCPUs (AMD EPYC).", "HSE06 single point, 4 runs (88 atoms, cell with vacuum): from 76 s (2 k-points) to 2.3 min (4 k-points) on 16 vCPUs (AMD EPYC), summing to 7.0 min.", "Together these used 16 vCPU-hours.", "These runs were for 5 cuts of its faces together."]}}